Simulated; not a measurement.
{"formula": "PN2H", "space_group": "P2/c", "property": "band gap", "method": {"name": "HSE06, without phonons or spin–orbit coupling, but for the values that name the coupling", "program": "dft"}, "notes": ["Coordinates of k are in the reciprocal axes of the conventional cell.", "The remaining notes are on the crystal's structure and ground state.", "A real form can lie above another if it is made at high pressure or temperature. DFT can also misrank two forms, as r²SCAN puts rutile above anatase, and hcp Co above bcc."], "structure": {"cell": {"a": 7.924, "b": 4.845, "c": 8.207, "beta": 108.64}, "sites": [["P", "4g", 0.182, 0.1884, 0.3824], ["P", "4g", 0.3177, 0.2934, 0.7679], ["N", "2e", 0, 0.2797, 0.25], ["N", "2f", 0.5, 0.8022, 0.25], ["N", "4g", 0.1654, 0.2832, 0.5726], ["N", "4g", 0.245, 0.1246, 0.8976], ["N", "4g", 0.3382, 0.3805, 0.3401], ["H", "4g", 0.0374, 0.3053, 0.5716], ["H", "4g", 0.46, 0.2909, 0.3677]], "relaxed_in": "r²SCAN", "starting_structure": "a calculated one from the Materials Project"}, "values": {"band_gap_eV": 6.42, "gap_type": "indirect, but nearly direct", "valence_top_at": "zone-boundary point k = (0.5, 0.5, 0)", "conduction_bottom_at": "zone-boundary point k = (0.5, 0, 0)", "least_direct_gap_eV": 6.43, "least_direct_gap_at": "zone-boundary point k = (0.5, 0, 0)", "band_gap_with_spin_orbit_eV": 6.42}, "ground_state": {"method": "r²SCAN", "program": "dft", "energy_above_hull_meV_per_atom": 9, "band_gap_eV": 5.5, "magnetic_order": "none"}, "notes_on_the_results": {"notes": ["Spin–orbit coupling doesn't change the gap in r²SCAN on this structure, and so is taken not to change HSE06's.", "The remaining notes are on the crystal's structure and ground state.", "The crystal lies 9 meV per atom above another structure of this formula, one from the Materials Project in space group P2_12_12_1."], "on_the_method": {"known_error": "In our tests on 19 crystals other than halides to which it gave over 6 eV, HSE06 missed the measured gap, mostly an edge of absorption, by 0.65 eV on average, and was usually too narrow."}}, "run_times": {"this_property": ["HSE06 single point with band energies (32 atoms, 16 k-points, bands at 1 k-point): 24 s on 16 vCPUs (AMD EPYC).", "r²SCAN+SOC single point with band energies (32 atoms, 32 k-points, with a search for the band edges over many further k-points): 17 s on 16 vCPUs (AMD EPYC).", "Together these used 11 vCPU-minutes.", "Of these, the runs added for a study of the band edges with spin–orbit coupling (methods run: r²SCAN+SOC) used 4.5 vCPU-minutes.", "A calculation may also rest on runs that weren't added for it."]}}